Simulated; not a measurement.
{"formula": "ZrOTe", "space_group": "P4/nmm", "property": "Seebeck coefficient against doping and temperature", "of": {"carriers": "electrons"}, "method": {"name": "Boltzmann equation at a constant relaxation time, on r²SCAN's bands with spin–orbit coupling and without rVV10", "program": "The DFT code and BoltzTraP2 26.3.1", "known_error": "In our tests on 18 doped crystals with gaps under 1 eV in r²SCAN, it missed 76 measured coefficients by 24 μV/K in the median, and nine in ten by under 100. Our checks add no k-points between the lines that a note describes, so a value can occasionally be off by several times what they show, above all where many bands cross near an edge, as in a supercell."}, "notes": ["The undoped values hang on the gap, and the coefficient above all on the assumption that electrons and holes have the same relaxation time. At 300 K they hold only for a perfect crystal, since a real one's defects can outnumber so few carriers.", "Each mass is that of one parabolic band with as many electrons and the same conductivity or Seebeck coefficient. Those are of the electrons alone, and count the undoped crystal's own among them.", "The values without an axis are for grains of all orientations side by side.", "While one sign of carrier conducts, the coefficient depends on how the relaxation time changes with energy, and not on its length. The second set of values has scattering in proportion to the density of states, which in doped crystals missed measurements by more, nearly always falling short, and sometimes had the wrong sign.", "Doping only moves the Fermi level in the static crystal's bands, which is crude at 10²¹ per cm³. Phonon drag and polarons are left out, and whether the crystal can be so doped or so heated isn't calculated.", "The remaining notes are on the crystal's structure and ground state.", "With spin–orbit coupling a gap in r²SCAN+rVV10 is usually too narrow, so it needn't be nearer the real one than the gap without."], "caution": "Some of these results are doubtful; see the notes after them.", "values": {"net_doping_per_cm3": [1e+18, 1e+19, 1e+20, 1e+21], "seebeck_coefficient_microvolt_per_K": {"300 K": [-641, -443, -250, -95], "600 K": [-450, -538, -346, -166], "900 K": [180, -162, -390, -211]}, "seebeck_coefficient_with_scattering_by_density_of_states_microvolt_per_K": {"300 K": [-581, -384, -193, -44], "600 K": [275, -439, -281, -108], "900 K": [349, 278, -278, -157]}, "seebeck_coefficient_by_axis_microvolt_per_K": {"a": {"300 K": [-642, -445, -252, -100], "600 K": [-440, -543, -351, -171], "900 K": [189, -154, -396, -216]}, "c": {"300 K": [-634, -436, -242, -73], "600 K": [-506, -514, -320, -135], "900 K": [116, -210, -360, -178]}}, "conductivity_over_relaxation_time_1e18_per_ohm_m_s": {"300 K": [0.024, 0.24, 2.3, 20], "600 K": [0.027, 0.2, 1.9, 18], "900 K": [0.34, 0.33, 1.7, 16]}, "conductivity_over_relaxation_time_by_axis_1e18_per_ohm_m_s": {"a": {"300 K": [0.028, 0.28, 2.8, 25], "600 K": [0.033, 0.24, 2.4, 22], "900 K": [0.45, 0.42, 2.2, 20]}, "c": {"300 K": [0.014, 0.14, 1.4, 11], "600 K": [0.013, 0.1, 0.99, 8.1], "900 K": [0.13, 0.14, 0.76, 6.5]}}, "undoped_seebeck_coefficient_microvolt_per_K": {"300 K": 436, "600 K": 256, "900 K": 215}, "undoped_seebeck_coefficient_with_scattering_by_density_of_states_microvolt_per_K": {"300 K": 1013, "600 K": 509, "900 K": 350}, "undoped_seebeck_coefficient_by_axis_microvolt_per_K": {"a": {"300 K": 490, "600 K": 273, "900 K": 224}, "c": {"300 K": 70, "600 K": 145, "900 K": 154}}, "undoped_conductivity_over_relaxation_time_1e18_per_ohm_m_s": {"300 K": 1.8e-05, "600 K": 0.023, "900 K": 0.36}, "undoped_conductivity_over_relaxation_time_by_axis_1e18_per_ohm_m_s": {"a": {"300 K": 2.3e-05, "600 K": 0.03, "900 K": 0.47}, "c": {"300 K": 6.8e-06, "600 K": 0.0092, "900 K": 0.13}}, "undoped_carriers_of_each_sign_per_cm3": {"300 K": 210000000000000.0, "600 K": 3.2e+17, "900 K": 5.5e+18}, "fermi_level_above_the_conduction_band_bottom_eV": {"300 K": [-0.13, -0.07, 0.0, 0.1], "600 K": [-0.31, -0.2, -0.08, 0.07], "900 K": [-0.39, -0.34, -0.17, 0.03]}, "conductivity_mass_in_electron_masses": {"300 K": [1.2, 1.2, 1.2, 1.4], "600 K": [1.4, 1.4, 1.4, 1.6], "900 K": [1.7, 1.7, 1.7, 1.8]}, "seebeck_mass_in_electron_masses": {"300 K": [3.1, 3.1, 3.2, 3.4], "600 K": [3.4, 3.4, 3.4, 3.5], "900 K": [3.5, 3.5, 3.5, 3.5]}, "highest_power_factor_over_relaxation_time_1e10_W_per_m_K2_s": {"300 K": 19, "600 K": 48, "900 K": 70}, "doping_at_that_power_factor_per_cm3": {"300 K": 5e+20, "600 K": 1e+21, "900 K": 1e+21}, "seebeck_coefficient_at_that_power_factor_microvolt_per_K": {"300 K": -134, "600 K": -166, "900 K": -211}, "gap_of_these_bands_eV": 0.63}, "structure": {"origin_choice": 2, "cell": {"a": 3.646, "c": 8.987}, "sites": [["Zr", "2c", 0.25, 0.25, 0.1334], ["O", "2a", 0.75, 0.25, 0], ["Te", "2c", 0.25, 0.25, 0.6818]], "relaxed_in": "r²SCAN+rVV10", "starting_structure": "a calculated one from the Alexandria database"}, "ground_state": {"method": "r²SCAN+rVV10", "program": "dft", "energy_above_hull_meV_per_atom": 21, "magnetic_order": "none"}, "notes_on_the_results": {"notes": ["The undoped crystal's own electrons and holes change the coefficient by 10 μV/K or more up to 10¹⁸ per cm³ at 600 K and up to 10²⁰ at 900 K, and the second set's often at heavier doping and lower temperature too. Those values, of which some even have their sign reversed, hang on the gap, and on giving electrons and holes the same relaxation time. r²SCAN usually makes a gap too narrow. HSE06 gives these bands a gap of 1.04 eV.", "The bands have a gap of 0.63 eV, against a gap of 0.86 eV without spin–orbit coupling.", "Within 0.3 eV of their bottom, the conduction bands have minima at a point near k = (0.28, 0.28, 0.5) (4 valleys), at a point near k = (0.35, 0.35, 0) (one valley, 0.24 eV higher) and at Γ (one valley, 0.27 eV higher). Here k is in the reciprocal axes of the conventional cell. Valleys with a barrier of under 15 meV between them count as one. Where two bands cross, the interpolation can make the crossing look like a valley.", "The sums count the calculated bands' states within 1.2 eV of the band edges, with BoltzTraP2's limit on the Fermi function's argument (fd._FD_XMAX) set to 60. For the second set, our script finds the mean squared velocity at each energy in bins of 0.005 meV, on up to eight randomly shifted k-meshes.", "BoltzTraP2 interpolated the bands from 534 k-points that symmetry leaves distinct, and misses further points near the edges by about 1 meV. The crystal's lattice planes lie up to 9.0 Å apart, so each k-point near a band edge was put on a line of 12 across the zone, at right angles to those planes. As a check, the sums were repeated with lines of half as many, and with a Fourier series that is smoother from one line to the next, each time with other random shifts. That changes the given tables of Seebeck coefficients and conductivities by 3% or less, with a coefficient's size taken as at least 86 μV/K and at most 500.", "The highest power factor is sought among the dopings of 10¹⁷ to 10²¹ per cm³ that give the coefficient the carriers' own sign, and leave the Fermi level within 0.5 eV of the gap. At 600 and 900 K it is still rising at one of those limits.", "The remaining notes are on the crystal's structure and ground state.", "At its size, the gap in r²SCAN+rVV10 is typically 20 to 40% too narrow, by our tests, and can be under half the real one."]}, "run_times": {"this_property": ["r²SCAN single point, 2 runs (6 atoms): 6 s (100 k-points) and 6 s (294 k-points) on 4 vCPUs (AMD EPYC).", "r²SCAN single point with band energies, 2 runs (6 atoms, 196 k-points): 7 s (bands at 17 k-points) and 11 s (bands at 123 k-points) on 4 vCPUs (AMD EPYC).", "r²SCAN+SOC single point with band energies, 3 runs (6 atoms, 144 k-points): from 6 s (bands at 40 k-points) to 17 s (bands at 152 k-points) on 16 vCPUs (Intel Xeon), summing to 33 s.", "r²SCAN+SOC single point with band energies, 2 runs (6 atoms, 144 k-points): 31 s (bands at 163 k-points) and 93 s (bands at 164 k-points) on 4 vCPUs (Intel Xeon).", "BoltzTraP2, band interpolation and Boltzmann transport, 3 runs (6 atoms, 9 bands): from 11 s (534 irreducible k-points) to 13 s (340 irreducible k-points) on 4 vCPUs (AMD EPYC), summing to 36 s.", "BoltzTraP2, band interpolation and search for valleys (6 atoms, 9 bands, 213 irreducible k-points): 2 s on 4 vCPUs (Intel Xeon).", "Together these used 22 vCPU-minutes."]}}